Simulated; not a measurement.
{"formula": "LaZnAsO", "space_group": "P4/nmm", "property": "Bader charges", "method": {"name": "r²SCAN, with Bader's analysis of the density", "program": "our DFT code", "known_error": "In our tests on over 100 crystals, our DFT code's and VASP's mean charges of an element differed by 0.01 e in the median, and by about 0.3 e at most, in perchlorates, where our DFT code's match a calculation with all the electrons."}, "notes": ["A Bader charge is not an oxidation state: in a salt it's usually smaller, and in an alloy it also counts how the atoms share the space.", "Our own script averages the atoms' charges, and gives any maximum of the density on a bond between two like atoms of a non-metal or metalloid to those atoms."], "structure": {"origin_choice": 2, "cell": {"a": 4.09, "c": 9.109}, "sites": [["La", "2c", 0.25, 0.25, 0.3662], ["Zn", "2a", 0.75, 0.25, 0], ["As", "2c", 0.25, 0.25, 0.8314], ["O", "2b", 0.75, 0.25, 0.5]], "relaxed_in": "r²SCAN", "starting_structure": "a calculated one from the Materials Project"}, "values": {"mean_charges_e": {"La": 2.02, "Zn": 0.52, "As": -1.2, "O": -1.35}, "mean_basin_volumes_Å3": {"La": 19.9, "Zn": 14.3, "As": 28.6, "O": 13.4}}, "ground_state": {"method": "r²SCAN", "program": "our DFT code", "energy_above_hull_meV_per_atom": 0, "magnetic_order": "none"}, "notes_on_the_results": {"notes": ["The remaining notes are on the crystal's structure and ground state.", "At its size, the gap in r²SCAN is typically 20 to 40% too narrow, by our tests, and can be under half the real one."]}, "run_times": {"this_property": ["Our DFT code, r²SCAN single point with Bader charges (8 atoms, 256 k-points): 7 s on 4 vCPUs (AMD EPYC)."]}}